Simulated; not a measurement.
{"formula": "BiMgO2F", "space_group": "P4mm", "property": "infrared spectrum", "method": {"name": "r²SCAN, from the harmonic vibrations at Γ and the Born charges", "program": "dft", "known_error": "In our tests of r²SCAN on 200 measured infrared and Raman lines of 41 crystals, half of the frequencies were within 1.6% and nine in ten within 7%, soft ones worst, but no intensity was compared with a measurement."}, "notes": ["By symmetry, the optical modes are B1, seen in Raman spectra alone; and 3A1 + 4E, seen in both Raman and infrared spectra.", "Only a few kinds of bond are examined in naming a mode's motion, so it may also stretch others.", "The lines are at their harmonic, transverse frequencies. Stability away from Γ wasn't calculated. Intensities are areas, averaged over directions and for a mole of the formula as it's written. A relative one has the largest as 100, and is null where symmetry forbids the line. Brackets give the direction of the field that is absorbed. Only the main shares of the kinetic energy are given.", "r²SCAN can greatly overstate the polar distortion of a salt of Pb or Bi, and the frequencies and the static permittivity may then be well off.", "The values leave out spin–orbit coupling.", "The remaining notes are on the crystal's structure and ground state.", "With spin–orbit coupling a gap in r²SCAN is usually too narrow, so it needn't be nearer the real one than the gap without."], "values": {"infrared_active_lines": 7, "strongest_line_cm-1": 403, "its_intensity_km_per_mol": 1918, "total_intensity_km_per_mol": 3143, "highest_polar_longitudinal_frequency_cm-1": 617, "lines": [{"frequency_cm-1": 104, "symmetry": "E (⊥ c)", "relative_intensity": 30, "raman_active": true, "kinetic_energy": "F 73%, Bi 18%"}, {"frequency_cm-1": 228, "symmetry": "E (⊥ c)", "relative_intensity": 4, "raman_active": true, "kinetic_energy": "Mg 40%, O 30%, F 20%"}, {"frequency_cm-1": 247, "symmetry": "A1 (∥ c)", "relative_intensity": 0, "raman_active": true, "kinetic_energy": "F 42%, Mg 33%, Bi 22%"}, {"frequency_cm-1": 351, "symmetry": "B1", "relative_intensity": null, "raman_active": true, "kinetic_energy": "O 100%"}, {"frequency_cm-1": 403, "symmetry": "E (⊥ c)", "relative_intensity": 100, "raman_active": true, "kinetic_energy": "O 69%, Mg 31%"}, {"frequency_cm-1": 457, "symmetry": "A1 (∥ c)", "relative_intensity": 24, "raman_active": true, "kinetic_energy": "O 64%, Mg 31%"}, {"frequency_cm-1": 477, "symmetry": "A1 (∥ c)", "relative_intensity": 3, "raman_active": true, "kinetic_energy": "F 49%, Mg 27%, O 21%", "motion": "stretches Mg–F"}, {"frequency_cm-1": 576, "symmetry": "E (⊥ c)", "relative_intensity": 3, "raman_active": true, "kinetic_energy": "O 84%, Mg 16%", "motion": "stretches Mg–O"}]}, "structure": {"cell": {"a": 3.836, "c": 4.833}, "sites": [["Bi", "1a", 0, 0, 0], ["Mg", "1b", 0.5, 0.5, 0.3704], ["O", "2c", 0.5, 0, 0.236], ["F", "1b", 0.5, 0.5, 0.7643]], "relaxed_in": "r²SCAN", "starting_structure": "a calculated one from the Open Quantum Materials Database"}, "ground_state": {"method": "r²SCAN", "program": "dft", "energy_above_hull_meV_per_atom": 2, "magnetic_order": "none"}, "notes_on_the_results": {"notes": ["The Born charges, as means over directions and each element's atoms, are 3.88 for Bi, 1.96 for Mg, −2.19 for O and −1.45 for F. A line's dipole needn't follow from the mean Born charges, since their principal values run from 1.89 to 4.87 for Bi and from −3.57 to −1.31 for O.", "The remaining notes are on the crystal's structure and ground state.", "Without spin–orbit coupling, a wide gap in r²SCAN of an oxide of Bi is typically within about 10% of the measured edge of absorption."]}, "run_times": {"this_property": ["r²SCAN DFPT Γ-point phonons, permittivity and Born charges with their ground state (5 atoms, 150 k-points, further k-points of its own for the field's response): 21 s on 4 vCPUs (Intel Xeon)."]}}